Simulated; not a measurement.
{"material": "Pt(001) on SnO(001) (litharge structure)", "family": "metal films on ceramics with which they would react", "design": {"metal": "Pt(001)", "substrate": "SnO(001)"}, "interface": "Pt(001) on SnO(001) (litharge structure)", "metal_structure": "fcc", "model": "A clean film on a clean face, at 0 K. It is strained to a common cell with at least six of its atoms to a layer, and never to a smaller one or a multiple of that, even where the two lattices match, so it usually meets the face at many different sites. The work of adhesion is the work to part them, or twice the metal's surface energy if that is less. The contact angle follows from it by the Young–Dupré equation.", "method": "r²SCAN+rVV10 with PAW at 450 eV, in the DFT code. The learned potential PET-MAD searched for the face's reconstruction and the film's placing, and DFT relaxed the lowest that it found, with the ceramic's lower half held and the film's outer layers rigid. There is no dipole correction. Each material's crystal and surface energy, and an insulator's band edges, were calculated once beforehand, and aren't among this design's timed runs.", "check_against_measurements": {"summary": "This method failed its check. On 45 pairs that would react, changes in the work of adhesion were 1.3 J/m² from those of liquid drops, mostly read at second hand, where 0.45 was allowed and predicting none gives 0.94. Under half of the large changes had the right sign. The drops' works were divided by 0.78, for temperature. A real drop lies on the products of its reaction, while this film lies on the unreacted crystal. The angle was not scored, and the height and any barrier are unchecked.", "properties": {}}, "warnings": ["A barrier below about 1 eV may be no barrier at all, since r²SCAN's Fermi level stops near its own conduction edge, which lies up to 0.8 eV below HSE06's."], "caution": "Some of these results are doubtful; see the notes after them.", "work_of_adhesion_J_per_m2": 2.59, "work_to_part_J_per_m2": 2.59, "work_to_part_before_sides_relax_J_per_m2": 2.82, "work_to_part_by_PET_MAD_J_per_m2": 1.93, "given_back_as_sides_relax_J_per_m2": {"film": 0.12, "ceramic": 0.12}, "contact_angle_degrees": 88, "metal_surface_energy_J_per_m2": 2.5, "ceramic_surface_energy_mean_of_both_faces_J_per_m2": 0.26, "first_layer_above_highest_ceramic_atom_angstrom": 2.03, "first_layer_to_nearest_ceramic_atom": {"Pt–Sn": {"least_angstrom": 2.46, "mean_angstrom": 2.65, "film_atoms": 17, "film_atoms_near_the_least": 16, "near_means_within_angstrom": 0.35}, "Pt–O": {"least_angstrom": 3.3, "mean_angstrom": 3.49, "film_atoms": 17, "film_atoms_near_the_least": 16, "near_means_within_angstrom": 0.35}}, "in_the_top_angstrom_of_a_cell_of_the_bare_face": "1 Sn", "area_angstrom2": 129.5, "film_principal_strains": [-0.0058, -0.0058], "angle_as_laid_between_film_shortest_in_plane_bond_and_face_shortest_repeat_degrees": 14.0, "k_mesh": [2, 2, 1], "electron_barrier_with_HSE06_edges_eV": 0.18, "ceramic_HSE06_gap_on_its_mesh_eV": 0.25, "barrier_range_over_the_middle_atoms_eV": 0.09, "barrier_definition": "The bulk's HSE06 conduction edge, lined up on the electrostatic potential at the slab's middle atoms, less the slab's r²SCAN+rVV10 Fermi level. The range is the span of those atoms' line-ups. That span is between single sites of a thin, relaxed slab, and isn't the mean's error. In 173 test designs the innermost atoms alone moved the mean by at most about 0.25 eV.", "bulk_HSE06_and_r2SCAN_edges_seconds_on_16_CPUs": 43, "crystals": ["SnO is indexed in P4/nmm, with a = 3.793 Å, c = 4.761 Å, as DFT relaxed it. It started from the Crystallography Open Database's entry 1100021, which PET-MAD relaxed first."], "structure_relaxed_by_PET_MAD": {"cell_angstrom": [[11.379, 0.0, 0.0], [0.0, 11.379, 0.0], [0.0, 0.0, 26.627]], "elements": ["Sn", "Sn", "Sn", "Sn", "Sn", "Sn", "Sn", "Sn", "Sn", "O", "O", "O", "O", "O", "O", "O", "O", "O", "O", "O", "O", "O", "O", "O", "O", "O", "O", "Sn", "Sn", "Sn", "Sn", "Sn", "Sn", "Sn", "Sn", "Sn", "Sn", "Sn", "Sn", "Sn", "Sn", "Sn", "Sn", "Sn", "Sn", "O", "O", "O", "O", "O", "O", "O", "O", "O", "O", "O", "O", "O", "O", "O", "O", "O", "O", "Sn", "Sn", "Sn", "Sn", "Sn", "Sn", "Sn", "Sn", "Sn", "Pt", "Pt", "Pt", "Pt", "Pt", "Pt", "Pt", "Pt", "Pt", "Pt", "Pt", "Pt", "Pt", "Pt", "Pt", "Pt", "Pt", "Pt", "Pt", "Pt", "Pt", "Pt", "Pt", "Pt", "Pt", "Pt", "Pt", "Pt", "Pt", "Pt", "Pt", "Pt", "Pt", "Pt", "Pt", "Pt", "Pt", "Pt", "Pt", "Pt", "Pt", "Pt", "Pt", "Pt", "Pt", "Pt", "Pt", "Pt", "Pt", "Pt", "Pt", "Pt", "Pt", "Pt", "Pt", "Pt", "Pt", "Pt", "Pt", "Pt", "Pt", "Pt", "Pt", "Pt", "Pt", "Pt", "Pt", "Pt"], "positions_angstrom": [[-0.0, 1.896, 5.5], [-0.0, 5.689, 5.5], [-0.0, 9.482, 5.5], [3.793, 1.896, 5.5], [3.793, 5.689, 5.5], [3.793, 9.482, 5.5], [7.586, 1.896, 5.5], [7.586, 5.689, 5.5], [7.586, 9.482, 5.5], [-0.0, 11.378, 6.658], [-0.0, 3.792, 6.658], [-0.0, 7.585, 6.658], [3.793, 11.378, 6.658], [3.793, 3.792, 6.658], [3.793, 7.585, 6.658], [7.586, 11.378, 6.658], [7.586, 3.792, 6.658], [7.586, 7.585, 6.658], [1.896, 1.896, 6.658], [1.896, 5.689, 6.658], [1.896, 9.482, 6.658], [5.689, 1.896, 6.658], [5.689, 5.689, 6.658], [5.689, 9.482, 6.658], [9.482, 1.896, 6.658], [9.482, 5.689, 6.658], [9.482, 9.482, 6.658], [1.896, 0.0, 7.811], [1.896, 3.793, 7.811], [1.896, 7.586, 7.811], [5.689, 0.0, 7.811], [5.689, 3.793, 7.811], [5.689, 7.586, 7.811], [9.482, 0.0, 7.811], [9.482, 3.793, 7.811], [9.482, 7.586, 7.811], [0.033, 1.904, 10.644], [0.001, 5.624, 10.657], [-0.018, 9.492, 10.644], [3.814, 1.859, 10.646], [3.803, 5.727, 10.658], [3.778, 9.449, 10.645], [7.539, 1.886, 10.656], [7.59, 5.673, 10.709], [7.643, 9.465, 10.659], [11.38, 11.413, 11.796], [11.385, 3.751, 11.862], [11.394, 7.541, 11.729], [3.795, 11.314, 11.798], [3.779, 3.811, 11.734], [3.8, 7.603, 11.86], [7.594, 11.367, 11.849], [7.586, 3.759, 11.841], [7.588, 7.588, 11.839], [1.948, 1.883, 11.802], [1.899, 5.68, 11.846], [1.849, 9.463, 11.796], [5.659, 1.88, 11.86], [5.676, 5.673, 11.845], [5.726, 9.488, 11.733], [9.458, 1.871, 11.725], [9.501, 5.674, 11.839], [9.513, 9.468, 11.866], [1.9, 11.363, 12.777], [1.975, 3.853, 13.045], [1.825, 7.507, 13.027], [5.763, 11.286, 13.035], [5.599, 3.76, 12.913], [5.682, 7.659, 12.915], [9.42, 11.437, 13.036], [9.502, 3.682, 12.911], [9.577, 7.582, 12.915], [15.893, 12.052, 15.192], [13.268, 11.34, 15.231], [10.643, 10.631, 15.194], [7.936, 10.025, 15.068], [16.659, 9.348, 15.008], [15.27, 14.729, 15.008], [12.561, 13.966, 15.191], [9.882, 13.344, 15.003], [7.223, 12.663, 15.069], [14.586, 17.385, 15.059], [11.949, 16.674, 15.071], [9.264, 16.089, 15.217], [18.014, 15.35, 15.218], [13.982, 8.718, 15.193], [11.274, 19.332, 15.006], [8.524, 18.717, 15.215], [17.271, 17.979, 15.216], [17.629, 11.0, 17.142], [14.961, 10.32, 17.167], [12.252, 9.647, 17.167], [9.597, 8.992, 17.154], [6.915, 8.356, 17.159], [16.943, 13.685, 17.155], [14.288, 13.028, 17.168], [11.579, 12.355, 17.168], [8.912, 11.676, 17.14], [16.25, 16.363, 17.157], [13.608, 15.695, 17.14], [10.924, 15.009, 17.154], [8.246, 14.319, 17.157], [15.615, 19.043, 17.154], [12.934, 18.357, 17.14], [10.29, 17.693, 17.158], [7.581, 17.028, 17.183], [15.951, 12.005, 19.164], [13.274, 11.336, 19.164], [10.596, 10.667, 19.164], [7.919, 9.997, 19.164], [16.62, 9.328, 19.164], [15.282, 14.682, 19.164], [12.604, 14.013, 19.164], [9.927, 13.344, 19.164], [7.25, 12.674, 19.164], [14.612, 17.36, 19.164], [11.935, 16.69, 19.164], [9.258, 16.021, 19.164], [17.959, 15.352, 19.164], [13.943, 8.659, 19.164], [11.266, 19.368, 19.164], [8.588, 18.698, 19.164], [17.29, 18.029, 19.164], [17.624, 11.001, 21.127], [14.947, 10.332, 21.127], [12.27, 9.662, 21.127], [9.592, 8.993, 21.127], [6.915, 8.324, 21.127], [16.955, 13.678, 21.127], [14.278, 13.009, 21.127], [11.6, 12.34, 21.127], [8.923, 11.67, 21.127], [16.286, 16.356, 21.127], [13.608, 15.686, 21.127], [10.931, 15.017, 21.127], [8.254, 14.348, 21.127], [15.616, 19.033, 21.127], [12.939, 18.364, 21.127], [10.262, 17.694, 21.127], [7.584, 17.025, 21.127]]}, "structure_relaxed_by_DFT": {"cell_angstrom": [[11.379, 0.0, 0.0], [0.0, 11.379, 0.0], [0.0, 0.0, 26.627]], "elements": ["Sn", "Sn", "Sn", "Sn", "Sn", "Sn", "Sn", "Sn", "Sn", "O", "O", "O", "O", "O", "O", "O", "O", "O", "O", "O", "O", "O", "O", "O", "O", "O", "O", "Sn", "Sn", "Sn", "Sn", "Sn", "Sn", "Sn", "Sn", "Sn", "Sn", "Sn", "Sn", "Sn", "Sn", "Sn", "Sn", "Sn", "Sn", "O", "O", "O", "O", "O", "O", "O", "O", "O", "O", "O", "O", "O", "O", "O", "O", "O", "O", "Sn", "Sn", "Sn", "Sn", "Sn", "Sn", "Sn", "Sn", "Sn", "Pt", "Pt", "Pt", "Pt", "Pt", "Pt", "Pt", "Pt", "Pt", "Pt", "Pt", "Pt", "Pt", "Pt", "Pt", "Pt", "Pt", "Pt", "Pt", "Pt", "Pt", "Pt", "Pt", "Pt", "Pt", "Pt", "Pt", "Pt", "Pt", "Pt", "Pt", "Pt", "Pt", "Pt", "Pt", "Pt", "Pt", "Pt", "Pt", "Pt", "Pt", "Pt", "Pt", "Pt", "Pt", "Pt", "Pt", "Pt", "Pt", "Pt", "Pt", "Pt", "Pt", "Pt", "Pt", "Pt", "Pt", "Pt", "Pt", "Pt", "Pt", "Pt", "Pt", "Pt", "Pt", "Pt", "Pt", "Pt"], "positions_angstrom": [[-0.0, 1.896, 5.5], [-0.0, 5.689, 5.5], [-0.0, 9.482, 5.5], [3.793, 1.896, 5.5], [3.793, 5.689, 5.5], [3.793, 9.482, 5.5], [7.586, 1.896, 5.5], [7.586, 5.689, 5.5], [7.586, 9.482, 5.5], [-0.0, 11.378, 6.658], [-0.0, 3.792, 6.658], [-0.0, 7.585, 6.658], [3.793, 11.378, 6.658], [3.793, 3.792, 6.658], [3.793, 7.585, 6.658], [7.586, 11.378, 6.658], [7.586, 3.792, 6.658], [7.586, 7.585, 6.658], [1.896, 1.896, 6.658], [1.896, 5.689, 6.658], [1.896, 9.482, 6.658], [5.689, 1.896, 6.658], [5.689, 5.689, 6.658], [5.689, 9.482, 6.658], [9.482, 1.896, 6.658], [9.482, 5.689, 6.658], [9.482, 9.482, 6.658], [1.896, 0.0, 7.811], [1.896, 3.793, 7.811], [1.896, 7.586, 7.811], [5.689, 0.0, 7.811], [5.689, 3.793, 7.811], [5.689, 7.586, 7.811], [9.482, 0.0, 7.811], [9.482, 3.793, 7.811], [9.482, 7.586, 7.811], [0.028, 1.9, 10.335], [-0.009, 5.633, 10.322], [-0.017, 9.508, 10.332], [3.803, 1.863, 10.332], [3.793, 5.73, 10.321], [3.763, 9.461, 10.329], [7.534, 1.894, 10.323], [7.587, 5.681, 10.367], [7.631, 9.469, 10.321], [11.376, 11.418, 11.481], [11.369, 3.758, 11.525], [11.386, 7.547, 11.405], [3.8, 11.321, 11.479], [3.774, 3.826, 11.412], [3.796, 7.602, 11.523], [7.575, 11.37, 11.498], [7.592, 3.774, 11.5], [7.581, 7.589, 11.5], [1.946, 1.886, 11.476], [1.889, 5.686, 11.499], [1.848, 9.472, 11.478], [5.66, 1.902, 11.523], [5.676, 5.675, 11.497], [5.722, 9.48, 11.406], [9.442, 1.871, 11.412], [9.494, 5.687, 11.503], [9.502, 9.472, 11.525], [1.896, 11.372, 12.46], [1.986, 3.905, 12.758], [1.809, 7.476, 12.74], [5.79, 11.278, 12.745], [5.6, 3.769, 12.579], [5.669, 7.66, 12.578], [9.363, 11.456, 12.752], [9.5, 3.695, 12.579], [9.566, 7.599, 12.578], [15.901, 12.064, 14.857], [13.274, 11.357, 14.919], [10.647, 10.655, 14.854], [7.928, 10.036, 14.698], [16.642, 9.359, 14.677], [15.277, 14.725, 14.681], [12.57, 13.985, 14.853], [9.908, 13.362, 14.68], [7.244, 12.681, 14.696], [14.594, 17.389, 14.69], [11.947, 16.706, 14.705], [9.265, 16.103, 14.876], [18.018, 15.365, 14.874], [13.98, 8.731, 14.857], [11.274, 19.37, 14.676], [8.53, 18.729, 14.874], [17.28, 17.993, 14.872], [17.64, 11.016, 16.78], [14.972, 10.337, 16.825], [12.253, 9.66, 16.824], [9.594, 9.016, 16.796], [6.915, 8.38, 16.799], [16.954, 13.7, 16.797], [14.294, 13.056, 16.824], [11.576, 12.378, 16.824], [8.909, 11.699, 16.78], [16.251, 16.379, 16.798], [13.616, 15.723, 16.78], [10.932, 15.037, 16.797], [8.253, 14.335, 16.8], [15.616, 19.055, 16.795], [12.933, 18.371, 16.78], [10.296, 17.717, 16.8], [7.584, 17.048, 16.841], [15.951, 12.026, 18.781], [13.274, 11.357, 18.781], [10.596, 10.688, 18.781], [7.919, 10.018, 18.781], [16.62, 9.349, 18.781], [15.282, 14.704, 18.781], [12.604, 14.034, 18.781], [9.927, 13.365, 18.781], [7.25, 12.696, 18.781], [14.612, 17.381, 18.781], [11.935, 16.712, 18.781], [9.258, 16.042, 18.781], [17.959, 15.373, 18.781], [13.943, 8.68, 18.781], [11.266, 19.389, 18.781], [8.588, 18.72, 18.781], [17.29, 18.05, 18.781], [17.624, 11.022, 20.744], [14.947, 10.353, 20.744], [12.27, 9.684, 20.744], [9.592, 9.014, 20.744], [6.915, 8.345, 20.744], [16.955, 13.7, 20.744], [14.278, 13.03, 20.744], [11.6, 12.361, 20.744], [8.923, 11.692, 20.744], [16.286, 16.377, 20.744], [13.608, 15.708, 20.744], [10.931, 15.038, 20.744], [8.254, 14.369, 20.744], [15.616, 19.054, 20.744], [12.939, 18.385, 20.744], [10.262, 17.716, 20.744], [7.584, 17.046, 20.744]]}, "notes_on_the_results": {"warnings": ["With so narrow a gap in HSE06, the slab probably has next to none in r²SCAN, so the barrier means little.", "The ceramic itself would cleave for less than the work of adhesion, at 0.51 J/m².", "By PET-MAD's energies of known phases, these two would react, by 0.24 eV an atom. This is their contact before any new phase has grown."]}, "run_times": ["search of a film's placings with PET-MAD (140 atoms): 133 s on 16 vCPUs (AMD EPYC).", "r²SCAN+rVV10 relaxation of a slab, 5 runs (68 to 140 atoms): 41 to 718 s each on 16 vCPUs (Intel Xeon).", "r²SCAN+rVV10 levels of a slab (140 atoms): 115 s on 16 vCPUs (Intel Xeon)."]}